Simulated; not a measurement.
{"formula": "Sr4MgGa3", "space_group": "Pmm2", "property": "electric field gradients and quadrupole couplings", "method": {"name": "r²SCAN", "program": "dft", "known_error": "In our tests on 74 crystals, 83 quadrupole couplings of various elements lay typically 10% from the measured ones, and within 25% four times in five, though small ones can be far off."}, "notes": ["The gradients are for atoms at rest. Vzz is the tensor's principal value of largest size. A coupling is the size of eQVzz/h, for the isotope's tabulated quadrupole moment Q (Stone, IAEA, INDC(NDS)-0833, 2021). A site's number counts its element's sites in the structure's order."], "caution": "Some of these results are doubtful; see the notes after them.", "structure": {"cell": {"a": 4.471, "b": 4.847, "c": 12.282}, "sites": [["Sr", "1a", 0, 0, 0], ["Sr", "1b", 0, 0.5, 0.4716], ["Sr", "1c", 0.5, 0, 0.2675], ["Sr", "1d", 0.5, 0.5, 0.7808], ["Mg", "1a", 0, 0, 0.6812], ["Ga", "1b", 0, 0.5, 0.1869], ["Ga", "1c", 0.5, 0, 0.5477], ["Ga", "1d", 0.5, 0.5, 0.0787]], "relaxed_in": "r²SCAN", "starting_structure": "a calculated one from the Alexandria database"}, "values": {"sites": {"Sr1": {"Vzz_1e21_V_per_m2": -0.2, "asymmetry": 0.87, "isotope": "87Sr", "quadrupole_coupling_size_MHz": 1.48, "highest_NQR_line_MHz": 0.231}, "Sr2": {"Vzz_1e21_V_per_m2": -1.73, "asymmetry": 0.96, "isotope": "87Sr", "quadrupole_coupling_size_MHz": 12.8, "highest_NQR_line_MHz": 1.96}, "Sr3": {"Vzz_1e21_V_per_m2": -0.65, "asymmetry": 0.23, "isotope": "87Sr", "quadrupole_coupling_size_MHz": 4.81, "highest_NQR_line_MHz": 0.799}, "Sr4": {"Vzz_1e21_V_per_m2": -1.59, "asymmetry": 0.72, "isotope": "87Sr", "quadrupole_coupling_size_MHz": 11.8, "highest_NQR_line_MHz": 1.87}, "Mg": {"Vzz_1e21_V_per_m2": 1.57, "asymmetry": 0.06, "isotope": "25Mg", "quadrupole_coupling_size_MHz": 7.57, "highest_NQR_line_MHz": 2.27}, "Ga1": {"Vzz_1e21_V_per_m2": -2.35, "asymmetry": 0.71, "Vzz_axis": "along a", "isotope": "69Ga", "quadrupole_coupling_size_MHz": 9.72, "highest_NQR_line_MHz": 5.26}, "Ga2": {"Vzz_1e21_V_per_m2": -4.12, "asymmetry": 0.63, "Vzz_axis": "along c", "isotope": "69Ga", "quadrupole_coupling_size_MHz": 17.0, "highest_NQR_line_MHz": 9.06}, "Ga3": {"Vzz_1e21_V_per_m2": -4.28, "asymmetry": 0.95, "Vzz_axis": "along a", "isotope": "69Ga", "quadrupole_coupling_size_MHz": 17.7, "highest_NQR_line_MHz": 10.1}}}, "ground_state": {"method": "r²SCAN", "program": "dft", "energy_above_hull_meV_per_atom": 71, "magnetic_order": "none"}, "notes_on_the_results": {"notes": ["By Löwdin's projections, Ga1's p orbital along the axis of Vzz holds 0.75 electrons, and the two across it 0.84 each on average; Ga2's p orbital along the axis of Vzz holds 1.05 electrons, and the two across it 0.90 each on average; Ga3's p orbital along the axis of Vzz holds 0.76 electrons, and the two across it 0.82 each on average. These counts move charge from anions to cations, so they compare only between sites with like neighbours, and to about 0.03 electron. In our tests an imbalance of under 0.2 electron followed the gradient poorly.", "At Sr1, Sr2, Sr3, Sr4 and Mg, a coarser mesh of k-points may change the gradient by up to a quarter, or by 0.04 × 10²¹ V/m² where it is small.", "Where the asymmetry is near 1, Vzz's sign and axis say little.", "The remaining notes are on the crystal's structure and ground state.", "No moments are counted, by the atomic spheres and the net moment, but the run that gives the ground state's energy is spin-polarised, which the real crystal may not be. Its spin density's absolute value adds up to 0.10 μB per atom. Other results here may be for a state without spin."]}, "run_times": {"this_property": ["r²SCAN single point with electric field gradients, 2 runs (8 atoms): 19 s (704 k-points) and 30 s (1,540 k-points) on 16 vCPUs (AMD EPYC).", "r²SCAN single point (8 atoms, 336 k-points, spin-polarised): 82 s on 16 vCPUs (AMD EPYC).", "Together these used 35 vCPU-minutes."]}}